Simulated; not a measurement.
{"formula": "AgReBr6", "space_group": "R-3", "property": "Bader charges", "method": {"name": "r²SCAN+rVV10, with Bader's analysis of the density", "program": "our DFT code", "known_error": "In our tests on over 100 crystals, our DFT code's and VASP's mean charges of an element differed by 0.01 e in the median, and by about 0.3 e at most, in perchlorates, where our DFT code's match a calculation with all the electrons."}, "notes": ["A Bader charge is not an oxidation state: in a salt it's usually smaller, and in an alloy it also counts how the atoms share the space.", "Our own script averages the atoms' charges, and gives any maximum of the density on a bond between two like atoms of a non-metal or metalloid to those atoms.", "Electrons between the atoms, as in an electride, count as an atom's unless the density has a maximum there.", "The values leave out spin–orbit coupling.", "The remaining notes are on the crystal's structure and ground state.", "Without a U, r²SCAN+rVV10 can turn an insulating oxide or halide with moments into a metal.", "The magnetic orders were compared without spin–orbit coupling, which is strong on Re, and can change which is lowest.", "r²SCAN+rVV10 can give a metal moments that are too large, or that the real one lacks, and can choose the wrong order."], "caution": "The crystal's structure or ground state is in some doubt; see the notes after the results.", "values": {"mean_charges_e": {"Ag": 0.59, "Re": 1.53, "Br": -0.35}, "mean_basin_volumes_Å3": {"Ag": 19.1, "Re": 14.5, "Br": 30.0}}, "structure": {"cell": {"a": 6.446, "c": 17.81}, "sites": [["Ag", "3a", 0, 0, 0], ["Re", "3b", 0, 0, 0.5], ["Br", "18f", 0.005, 0.3633, 0.0873]], "relaxed_in": "r²SCAN+rVV10", "starting_structure": "a calculated one from the Open Quantum Materials Database"}, "ground_state": {"method": "r²SCAN+rVV10", "program": "our DFT code", "energy_above_hull_meV_per_atom": 8, "magnetic_order": "ferromagnetic"}, "notes_on_the_results": {"notes": ["The remaining notes are on the crystal's structure and ground state.", "The Re ions lie on a symmetry axis and, by a rough count from the net moment, may have their d level partly filled. Uniform strains that split it led to no clearly lower state, but no run started from a Jahn–Teller distortion that alternates from ion to ion. So r²SCAN+rVV10 could have missed a gap that needs such a distortion, or an order of the orbitals or charges."]}, "run_times": {"this_property": ["Our DFT code, r²SCAN+rVV10 single point with Bader charges (8 atoms, 8×8×8 k-mesh, spin-polarised): 37 s on 16 vCPUs (Intel Xeon)."]}}